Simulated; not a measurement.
{"formula": "Ce2AgP2N", "space_group": "C2/m", "property": "Bader charges", "method": {"name": "r²SCAN, with Bader's analysis of the density", "program": "our DFT code", "known_error": "In our tests on over 100 crystals, our DFT code's and VASP's mean charges of an element differed by 0.01 e in the median, and by about 0.3 e at most, in perchlorates, where our DFT code's match a calculation with all the electrons."}, "notes": ["Sites are numbered by element in the order of the structure's list, and are given only where an element's atoms differ by 0.05 e or more.", "A Bader charge is not an oxidation state: in a salt it's usually smaller, and in an alloy it also counts how the atoms share the space.", "Our own script averages the atoms' charges, and gives any maximum of the density on a bond between two like atoms of a non-metal or metalloid to those atoms.", "The remaining notes are on the crystal's structure and ground state.", "r²SCAN leaves the 4f electron of trivalent Ce at the Fermi level, which can make an insulator a metal. A partly filled 4f shell has several states in r²SCAN, and a calculation can end in one that is up to 0.1 eV per atom above the lowest.", "r²SCAN can give a metal moments that are too large, or that the real one lacks, and can choose the wrong order."], "caution": "Some of these results are doubtful; see the notes after them.", "values": {"mean_charges_e": null}, "structure": {"cell": {"a": 14.972, "b": 4.255, "c": 9.931, "beta": 130.61}, "sites": [["Ce", "4i", 0.1412, 0, 0.3221], ["Ce", "4i", 0.1742, 0, 0.7293], ["Ag", "4i", 0.4157, 0, 0.1242], ["P", "4i", 0.1537, 0, 0.036], ["P", "4i", 0.4509, 0, 0.5468], ["N", "4i", 0.2758, 0, 0.6268]], "relaxed_in": "r²SCAN", "starting_structure": "a calculated one, made by putting other elements into a structure from the Materials Project or the Crystallography Open Database and relaxing it with the learned potential PET-OMat"}, "ground_state": {"method": "r²SCAN", "program": "our DFT code", "energy_above_hull_meV_per_atom": 116, "magnetic_order": "ferrimagnetic", "kind_of_order_is_decided_in_this_method": false}, "notes_on_the_results": {"notes": ["A run for this analysis departs from the ground state's: a moment differs by 1.41 μB. So one of the two isn't converged, or they are in different states. For that reason its figures, which follow, don't count as the crystal's values.", "Bader charges, in e, as each element's mean: Ce +1.81, Ag −0.07, P −1.02 and N −1.50.", "Where an element's atoms differ, their charges by site are: Ce1 +1.90, Ce2 +1.72, P1 −1.14 and P2 −0.91.", "The atoms' regions have mean volumes, in Å³, of: Ce 19.0, Ag 20.6, P 23.7 and N 13.9.", "The remaining notes are on the crystal's structure and ground state.", "The magnetic order is undecided, since the lowest states are too close to rank with confidence.", "In its magnetic order, a distortion shifts atoms by up to 0.05 Å, which is averaged out in the structure that is given."]}, "run_times": {"this_property": ["Our DFT code, r²SCAN single point with Bader charges, with its SCF unconverged (24 atoms, 240 k-points, spin-polarised): 12 min on 16 vCPUs (AMD EPYC).", "Our DFT code, r²SCAN single point with Bader charges (24 atoms, 240 k-points, spin-polarised): 2.1 h on 32 vCPUs (Intel Xeon).", "Together these used 70 vCPU-hours."]}}